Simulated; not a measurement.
{"formula": "BaSrB2O5", "space_group": "P2_1/c", "property": "spin–orbit splittings at the band edges", "method": {"name": "r²SCAN with spin–orbit coupling", "program": "dft", "known_error": "In our tests on 11 semiconductors with no atom heavier than tellurium, r²SCAN's split-off energies were typically 5% under the measured ones (in Carrier and Wei, arXiv:cond-mat/0403409), while its gaps are usually too narrow, and its spin splittings have had only one test against measurement (Sakano et al., arXiv:1205.3005)."}, "notes": ["The bands, and so the gap, were made self-consistent with spin–orbit coupling, with no atom moved.", "The crystal has an inversion, which with time reversal keeps every level twofold, so no band's spins are split.", "Coordinates of k are in the reciprocal axes of the conventional cell.", "The remaining notes are on the crystal's structure and ground state.", "The gap in r²SCAN is typically 20 to 30% too narrow, by our tests."], "values": {"r²SCAN_gap_without_the_coupling_eV": 4.95, "r²SCAN_gap_with_the_coupling_eV": 4.95, "valence_top_at": "near k = (0.29, 0, −0.33)", "conduction_bottom_at": "Γ", "valence_spin_splitting_meV": 0, "valence_spin_splitting_coefficient_α_eV_Å": 0, "conduction_spin_splitting_meV": 0, "conduction_spin_splitting_coefficient_α_eV_Å": 0}, "structure": {"cell": {"a": 6.88, "b": 20.963, "c": 8.287, "beta": 117.54}, "sites": [["Ba", "4e", 0.0014, 0.221, 0.2571], ["Ba", "4e", 0.4715, 0.0353, 0.2347], ["Sr", "4e", 0.0252, 0.5815, 0.7906], ["Sr", "4e", 0.4854, 0.1636, 0.733], ["B", "4e", 0.1398, 0.0722, 0.3907], ["B", "4e", 0.1422, 0.5578, 0.4334], ["B", "4e", 0.3589, 0.6874, 0.1139], ["B", "4e", 0.3543, 0.1868, 0.0635], ["O", "4e", 0.0513, 0.0885, 0.1989], ["O", "4e", 0.1208, 0.1179, 0.4975], ["O", "4e", 0.2313, 0.5793, 0.6077], ["O", "4e", 0.2265, 0.5081, 0.38], ["O", "4e", 0.247, 0.0161, 0.4465], ["O", "4e", 0.2718, 0.7467, 0.0868], ["O", "4e", 0.2649, 0.2385, 0.1017], ["O", "4e", 0.2646, 0.1567, 0.9005], ["O", "4e", 0.3601, 0.6475, 0.9858], ["O", "4e", 0.4456, 0.6616, 0.2967]], "relaxed_in": "r²SCAN", "starting_structure": "a guess, made by putting other elements into another crystal's structure, and relaxing or resizing it with learned potentials"}, "ground_state": {"method": "r²SCAN", "program": "dft", "energy_above_hull_meV_per_atom": 0, "magnetic_order": "none"}, "notes_on_the_results": {"notes": ["Without the coupling, neither edge is a threefold level that lies clear of the other bands, so no split-off energy is given."]}, "run_times": {"this_property": ["r²SCAN+SOC single point with band energies (72 atoms, 10 k-points, with a search for the band edges over many further k-points): 82 s on 16 vCPUs (AMD EPYC)."]}}